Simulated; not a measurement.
{"formula": "W3Mo5", "space_group": "Amm2", "property": "relaxed structure and formation energy", "method": {"name": "r²SCAN", "program": "dft", "known_error": "On alloys and other crystals with few anions or none in our tests, it missed measured formation enthalpies by 0.05 eV per atom and volumes by 1.5% on average. Its competing phases and elements may have used any of our builds. Put on one zero, their energies agreed within 0.13 meV per atom in nine of ten, but about one magnetic run in fifty ended in another state."}, "notes": ["A learned potential took the relaxation's first steps, and DFT finished it. No distortion of lower symmetry was looked for, except any that an order of spins or orbitals brings, so the crystal may be unstable against one.", "The values with spin–orbit coupling rest on a further run, with no atom moved. All the others leave it out.", "The hull is built from a list of measured and predicted phases of these elements, in the same method. Most of those were relaxed by a learned potential and then loosely by DFT, which in a few left the potential's cell as it was.", "In our tests the cohesive energies of 22 transition metals missed by 0.4 eV per atom on average, and a compound carries its elements' errors in proportion.", "The states at the Fermi level are averaged over about 0.1 eV.", "A label such as W1 counts that element's sites, in the structure's order.", "The formation energy is relative to bcc W and bcc Mo."], "structure": {"cell": {"a": 6.313, "b": 8.932, "c": 8.933}, "sites": [["W", "2a", 0, 0, 0], ["W", "2b", 0.5, 0, 0.4992], ["W", "4c", 0.2504, 0, 0.7497], ["W", "4d", 0, 0.2494, 0.2498], ["Mo", "2a", 0, 0, 0.4995], ["Mo", "2b", 0.5, 0, 0.0001], ["Mo", "4c", 0.2503, 0, 0.2497], ["Mo", "4e", 0.5, 0.2499, 0.2498], ["Mo", "8f", 0.2503, 0.25, 0.4997]], "relaxed_in": "r²SCAN", "before_relaxation": {"source": "a calculated one from the Alexandria database", "space_group": "Amm2", "cell": {"a": 6.348, "b": 8.977, "c": 8.977}, "sites": [["W", "2a", 0, 0, 0], ["W", "2b", 0.5, 0, 0.4989], ["W", "4c", 0.2505, 0, 0.7495], ["W", "4d", 0, 0.2494, 0.2496], ["Mo", "2a", 0, 0, 0.4991], ["Mo", "2b", 0.5, 0, 0.0001], ["Mo", "4c", 0.2503, 0, 0.2495], ["Mo", "4e", 0.5, 0.2496, 0.2495], ["Mo", "8f", 0.2504, 0.25, 0.4995]]}}, "values": {"formation_energy_eV_per_atom": 0.0, "energy_above_hull_meV_per_atom": 5, "cohesive_energy_eV_per_atom": 6.51, "band_gap_eV": 0.0, "states_at_fermi_level_per_eV_per_atom": 0.44, "unenhanced_sommerfeld_coefficient_mJ_per_K2_per_mol_of_atoms": 1.04, "density_g_per_cm3": 13.6, "volume_Å3_per_atom": 15.74, "magnetic_order": "none", "formation_energy_with_spin_orbit_eV_per_atom": 0.006, "band_gap_with_spin_orbit_eV": 0.0, "states_at_fermi_level_with_spin_orbit_per_eV_per_atom": 0.45, "dimensions_of_bonding": 3, "is_polar": true, "nearest_neighbours_Å": {"Mo–Mo": 2.73, "W–Mo": 2.73}, "neighbours": {"W1": "8 Mo (2 at 2.73, 4 at 2.74 and 2 at 3.16 Å) and 6 W (2 at 2.74, 2 at 3.15 and 2 at 3.16 Å)", "W2": "12 Mo (6 at 2.73, 2 at 3.15 and 4 at 3.16 Å) and 2 W at 2.74 Å", "W3": "8 Mo (2 at 2.73, 2 at 2.74 and 4 at 3.16 Å) and 6 W (4 at 2.74, 1 at 3.15 and 1 at 3.16 Å)", "W4": "10 Mo (6 at 2.73 to 2.74 and 4 at 3.15 to 3.16 Å) and 4 W (2 at 2.74, 1 at 3.15 and 1 at 3.16 Å)", "Mo1": "6 Mo (2 at 2.73 and 4 at 2.74 Å) and 8 W (2 at 2.74, 2 at 3.15 and 4 at 3.16 Å)", "Mo2": "10 Mo (6 at 2.73, 2 at 3.15 and 2 at 3.16 Å) and 4 W (2 at 2.74 and 2 at 3.16 Å)", "Mo3": "10 Mo (4 at 2.73, 1 at 3.15 and 5 at 3.16 Å) and 4 W at 2.73 Å", "Mo4": "8 Mo (6 at 2.73, 1 at 3.15 and 1 at 3.16 Å) and 6 W (2 at 2.73, 1 at 3.15 and 3 at 3.16 Å)", "Mo5": "8 Mo (4 at 2.73 to 2.74 and 4 at 3.15 to 3.16 Å) and 6 W (1 at 2.73, 3 at 2.74 and 2 at 3.16 Å)"}, "lowest_mixture_of_other_formulas": [{"formula": "WMo", "space_group": "Pm-3m", "share_of_atoms": 0.75, "formation_energy_eV_per_atom": -0.008, "structure_is_from": "OQMD"}, {"formula": "Mo", "share_of_atoms": 0.25}], "energy_above_that_mixture_meV_per_atom": 5}, "notes_on_the_results": {"notes": ["Another structure of this formula, one from Alexandria in space group Pmm2, lies 2 meV per atom above the crystal, which counts as a tie, and has nearly the same volume.", "No lower state came from starting with parallel or opposed spins."]}, "run_times": {"relaxation_and_ground_state": ["The learned potential PET-MAD, first guess at the structure, which DFT may not use (16 atoms): 7 s on 4 vCPUs (AMD EPYC).", "r²SCAN single point, 2 runs (16 atoms): 28 s (128 k-points, light settings) and 31 s (36 k-points, spin-polarised) on 4 vCPUs (Intel Xeon).", "r²SCAN single point, 11 runs (16 atoms): from 15 s to 32 s (both of those: 128 k-points, spin-polarised, light settings) on 16 vCPUs (Intel Xeon), summing to 4.2 min.", "r²SCAN relaxation, 2 runs (16 atoms): 22 s (144 k-points, 5 steps) and 1.8 min (360 k-points, 4 steps) on 16 vCPUs (Intel Xeon).", "r²SCAN single point with band energies (16 atoms, 200 k-points, bands at 154 k-points): 42 s on 16 vCPUs (Intel Xeon).", "r²SCAN single point with density of states (16 atoms, 108 k-points, 864-point k-mesh for the density of states): 28 s on 16 vCPUs (Intel Xeon).", "r²SCAN+SOC single point with density of states (16 atoms, 108 k-points, 864-point k-mesh for the density of states): 2.3 min on 16 vCPUs (Intel Xeon).", "Together these used 2.7 vCPU-hours."]}}